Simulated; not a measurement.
{"formula": "Sr3Ga3Al", "space_group": "C2/m", "property": "Bader charges", "method": {"name": "r²SCAN, with Bader's analysis of the density", "program": "our DFT code", "known_error": "In our tests on over 100 crystals, our DFT code's and VASP's mean charges of an element differed by 0.01 e in the median, and by about 0.3 e at most, in perchlorates, where our DFT code's match a calculation with all the electrons."}, "notes": ["Sites are numbered by element in the order of the structure's list, and are given only where an element's atoms differ by 0.05 e or more.", "A Bader charge is not an oxidation state: in a salt it's usually smaller, and in an alloy it also counts how the atoms share the space.", "Our own script averages the atoms' charges, and gives any maximum of the density on a bond between two like atoms of a non-metal or metalloid to those atoms.", "Electrons between the atoms, as in an electride, count as an atom's unless the density has a maximum there."], "values": {"mean_charges_e": {"Sr": 1.28, "Ga": -1.33, "Al": 0.13}, "charges_of_unlike_sites_e": {"Ga1": -1.19, "Ga2": -1.28, "Ga3": -1.51}, "mean_basin_volumes_Å3": {"Sr": 22.2, "Ga": 35.6, "Al": 22.4}}, "structure": {"cell": {"a": 11.397, "b": 4.762, "c": 15.466, "beta": 111.15}, "sites": [["Sr", "4i", 0.0333, 0, 0.3838], ["Sr", "4i", 0.1058, 0, 0.9215], ["Sr", "4i", 0.2501, 0, 0.2306], ["Ga", "4i", 0.3651, 0, 0.4647], ["Ga", "4i", 0.405, 0, 0.9234], ["Ga", "4i", 0.4471, 0, 0.7683], ["Al", "4i", 0.2598, 0, 0.6016]], "relaxed_in": "r²SCAN", "starting_structure": "a calculated one from the Alexandria database"}, "ground_state": {"method": "r²SCAN", "program": "our DFT code", "energy_above_hull_meV_per_atom": 27, "magnetic_order": "none"}, "run_times": {"this_property": ["Our DFT code, r²SCAN single point with Bader charges (14 atoms, 288 k-points): 21 s on 16 vCPUs (AMD EPYC)."]}}